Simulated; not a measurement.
{"formula": "Y12Ni6Bi", "space_group": "Im-3", "property": "electric field gradients and quadrupole couplings", "method": {"name": "r²SCAN", "program": "our DFT code", "known_error": "In our tests on 74 crystals, none a known magnet or with a U, 83 quadrupole couplings lay typically 10% from the measured ones, but small ones can be far off, and in four salts with nearly degenerate d orbitals Fe's Mössbauer splittings were mostly 1.6 to 3 times too large."}, "notes": ["The gradients are for atoms at rest. Vzz is the tensor's principal value of largest size. A coupling is the size of eQVzz/h, for the isotope's tabulated quadrupole moment Q (Stone, IAEA, INDC(NDS)-0833, 2021).", "Spin–orbit coupling is left out, which can move the gradients at and beside Bi. In our tests it moved some heavy elements' by next to nothing, and Bi's in Bi₂Se₃ by over half.", "The gradient at Ni is less sure than the known error says. In our repeats of gradients over 0.3 × 10²¹ V/m² that passed our other checks, our DFT code's and VASP's sizes differed by over a quarter at 17 of 48 sites of Ni and 12 of 44 of Ir, against 4% of all others.", "The gradients are those of the magnetic state, whose order, uneven filling of the orbitals or slight distortion can give a site a gradient or an asymmetry that the structure's symmetry forbids. Where it makes a site's atoms differ, the largest is given. An NQR line leaves out the hyperfine field of that order, which would split it."], "caution": "Some of these results are doubtful; see the notes after them.", "structure": {"cell": {"a": 9.775}, "sites": [["Y", "24g", 0, 0.1899, 0.3076], ["Ni", "12e", 0.1204, 0, 0.5], ["Bi", "2a", 0, 0, 0]], "relaxed_in": "r²SCAN", "starting_structure": "a calculated one from the Alexandria database"}, "values": {"sites": {"Y": {"Vzz_1e21_V_per_m2": -4.95, "asymmetry": 0.39}, "Ni": {"Vzz_1e21_V_per_m2": 6.18, "asymmetry": 0.98, "isotope": "61Ni", "quadrupole_coupling_size_MHz": 24.2, "highest_NQR_line_MHz": 13.9}, "Bi": {"Vzz_1e21_V_per_m2": 0.0}}}, "ground_state": {"method": "r²SCAN", "program": "our DFT code", "energy_above_hull_meV_per_atom": 0, "magnetic_order": "ferromagnetic", "kind_of_order_is_decided_in_this_method": false}, "notes_on_the_results": {"notes": ["By Löwdin's projections, Ni's d orbitals hold 8.89 electrons, and dxy + dx²−y² − (dxz + dyz)/2 − dz² is +0.01, with z along the axis of Vzz. These counts move charge from anions to cations, so they compare only between sites with like neighbours, and to about 0.03 electron. A positive imbalance makes Vzz more positive, but uneven p orbitals, which aren't counted, often outweigh it.", "At Y, a coarser mesh of k-points may change the gradient by up to a quarter, or by 0.04 × 10²¹ V/m² where it is small.", "Where the asymmetry is near 1, Vzz's sign and axis say little.", "The remaining notes are on the crystal's structure and ground state.", "The magnetic order is undecided, since the lowest states are too close to rank with confidence. DFT often gives a metal weak moments that the real one lacks, so this one's may not be real."]}, "run_times": {"this_property": ["Our DFT code, r²SCAN single point with electric field gradients, 2 runs (19 atoms, spin-polarised): 47 s (6×6×6 k-mesh) and 75 s (8×8×8 k-mesh) on 16 vCPUs (AMD EPYC).", "Our DFT code, r²SCAN single point (19 atoms, 6×6×6 k-mesh, spin-polarised): 54 s on 16 vCPUs (AMD EPYC).", "Together these used 47 vCPU-minutes."]}}